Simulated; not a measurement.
{"formula": "CsMo3O9", "space_group": "C2/m", "property": "effective masses", "method": {"name": "r²SCAN+U without spin–orbit coupling or phonons, as the bare bands' conductivity masses, averaged over each edge's carriers at 300 K", "program": "The DFT code and BoltzTraP2 26.3.1", "known_error": "We have no test on magnets, whose masses depend strongly on the functional and the U."}, "notes": ["A carrier's mass is the harmonic mean over directions.", "The distance to the next band is the least at one k-point, among the states within 0.1 eV of the edge.", "The moments are held in their order, which a real crystal may have lost at 300 K. Another order, even of nearly the same energy, can halve or double a heavy mass.", "Values are capped at 50 mₑ. A heavier mass is only rough, and the interpolation's noise can make it far too light.", "These masses can depend strongly on the U, and with the same U two codes differed by a quarter in one of our tests. Real carriers in such a crystal may hop as small polarons, which are left out.", "Coordinates of k are in the reciprocal axes of the conventional cell.", "The remaining notes are on the crystal's structure and ground state.", "A real form can lie above another if it is made at high pressure or temperature. DFT can also misrank two forms, as r²SCAN puts rutile above anatase, and hcp Co above bcc.", "r²SCAN+U can choose the wrong magnetic order, or give one to a crystal that really has none."], "caution": "Some of these results are doubtful; see the notes after them.", "structure": {"cell": {"a": 16.443, "b": 7.68, "c": 6.435, "beta": 94.21}, "sites": [["Cs", "4i", 0.1987, 0, 0.8253], ["Mo", "4i", 0.3911, 0, 0.3525], ["Mo", "8j", 0.0531, 0.2394, 0.2702], ["O", "4g", 0, 0.2451, 0], ["O", "4i", 0.0322, 0, 0.2959], ["O", "4i", 0.2997, 0, 0.4605], ["O", "4i", 0.3669, 0, 0.0908], ["O", "4i", 0.4647, 0, 0.6915], ["O", "8j", 0.0731, 0.2643, 0.5913], ["O", "8j", 0.1519, 0.2315, 0.2195]], "relaxed_in": "r²SCAN+U (U = 2.7 eV on Mo)", "starting_structure": "a measured one from the Crystallography Open Database"}, "values": {"electron_mass_mₑ": 1.4, "electron_masses_by_direction_mₑ": {"along b": 0.46, "along c": "over 50", "normal to the bc plane": "over 50"}, "electron_density_of_states_mass_mₑ": 7.4, "effective_density_of_conduction_states_at_300_K_per_cm3": 5e+20, "conduction_bottom_at": "zone-boundary point k = (0.5, 0.5, −0.5)", "distance_to_the_next_conduction_band_of_its_spin_eV": 0.64, "hole_mass_mₑ": 1.1, "hole_masses_by_direction_mₑ": {"along b": 0.38, "along c": 4.9, "normal to the bc plane": "over 50"}, "hole_density_of_states_mass_mₑ": 3.3, "effective_density_of_valence_states_at_300_K_per_cm3": 1.5e+20, "valence_top_at": "zone-boundary point k = (0.5, 0.5, 0)", "distance_to_the_next_valence_band_of_its_spin_eV": 1.92}, "ground_state": {"method": "r²SCAN+U", "program": "dft", "energy_above_hull_meV_per_atom": 34, "magnetic_order": "antiferromagnetic"}, "notes_on_the_results": {"notes": ["Electrons, whose edge lies at the zone-boundary point k = (0.5, 0.5, −0.5): 0.46 mₑ along b, 120 along c and 38000 normal to the bc plane, with a harmonic mean of 1.38. Their density-of-states mass, with all bands and valleys, is 7.35 mₑ. At the edge's own wavevector, the next band of its spin lies 0.72 eV higher. Among the states within 0.1 eV of the edge, that vertical distance falls to about 0.64 eV.", "Holes, whose edge lies at the zone-boundary point k = (0.5, 0.5, 0): 0.38 mₑ along b, 4.87 along c and 40000 normal to the bc plane, with a harmonic mean of 1.06. Their density-of-states mass, with all bands and valleys, is 3.34 mₑ. At the edge's own wavevector, the next band of its spin lies 2.09 eV lower. Among the states within 0.1 eV of the edge, that vertical distance falls to about 1.92 eV.", "HSE06 puts the conduction bottom near k = (0, 0.5, 0.34), so the electrons' masses may differ from these.", "The remaining notes are on the crystal's structure and ground state.", "The crystal lies 34 meV per atom above another structure of this formula, one from our own calculations in space group P2_1.", "Where a spin is spread over several atoms, as here, the gap in r²SCAN+U was mostly from a tenth to nearly all of HSE06's in our tests."]}, "run_times": {"this_property": ["r²SCAN+U single point with band energies, 7 runs (26 atoms, 96 k-points, spin-polarised): from 42 s (bands at 2 k-points) to 3.7 min (bands at 320 k-points) on 16 vCPUs (AMD EPYC), summing to 17 min.", "BoltzTraP2, band interpolation and Boltzmann transport (26 atoms, 4 bands, 797 irreducible k-points): 26 s on 4 vCPUs (AMD EPYC).", "Together these used 4.7 vCPU-hours."]}}